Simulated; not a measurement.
{"formula": "PaUAs4", "space_group": "P4mm", "property": "electric field gradients and quadrupole couplings", "method": {"name": "r²SCAN", "program": "dft", "known_error": "In our tests on 74 crystals, none a known magnet or with a U, 83 quadrupole couplings lay typically 10% from the measured ones, but small ones can be far off, and in four salts with nearly degenerate d orbitals Fe's Mössbauer splittings were mostly 1.6 to 3 times too large."}, "notes": ["The gradients are for atoms at rest. Vzz is the tensor's principal value of largest size. A coupling is the size of eQVzz/h, for the isotope's tabulated quadrupole moment Q (Stone, IAEA, INDC(NDS)-0833, 2021). A site's number counts its element's sites in the structure's order.", "Spin–orbit coupling is left out, which can move the gradients at and beside Pa and U. In our tests it moved some heavy elements' by next to nothing, and Bi's in Bi₂Se₃ by over half.", "The gradients are those of the magnetic state, whose order, uneven filling of the orbitals or slight distortion can give a site a gradient or an asymmetry that the structure's symmetry forbids. Where it makes a site's atoms differ, the largest is given. An NQR line leaves out the hyperfine field of that order, which would split it.", "The remaining notes are on the crystal's structure and ground state.", "Few compounds of Pa have been made, so a missing competing phase is likelier than usual.", "A partly filled 5f shell has several states in r²SCAN, and a calculation can end in one that is up to 0.1 eV per atom above the lowest, with another gap and another ranking of the magnetic orders. In our tests, r²SCAN's volumes for metals with moments on uranium ran from 4% too small to 7% too large.", "DFT can miss strong correlation in the 5f bands of protactinium and uranium, so the real states at the Fermi level may be quite different.", "r²SCAN can give a metal moments that are too large, or that the real one lacks, and can choose the wrong order."], "caution": "The crystal's structure or ground state is in some doubt; see the notes after the results.", "structure": {"cell": {"a": 3.996, "c": 8.258}, "sites": [["Pa", "1a", 0, 0, 0], ["U", "1b", 0.5, 0.5, 0.4397], ["As", "1a", 0, 0, 0.3544], ["As", "1b", 0.5, 0.5, 0.0783], ["As", "2c", 0.5, 0, 0.723]], "relaxed_in": "r²SCAN", "starting_structure": "a guess, made by putting other elements into another crystal's structure, and relaxing or resizing it with learned potentials"}, "values": {"sites": {"Pa": {"Vzz_1e21_V_per_m2": null}, "U": {"Vzz_1e21_V_per_m2": null}, "As1": {"Vzz_1e21_V_per_m2": 4.46, "asymmetry": 0.0, "Vzz_axis": "along c (towards a neighbouring Pa)", "isotope": "75As", "quadrupole_coupling_size_MHz": 33.5, "highest_NQR_line_MHz": 16.8}, "As2": {"Vzz_1e21_V_per_m2": 4.38, "asymmetry": 0.0, "Vzz_axis": "along c (towards a neighbouring U)", "isotope": "75As", "quadrupole_coupling_size_MHz": 32.9, "highest_NQR_line_MHz": 16.5}, "As3": {"Vzz_1e21_V_per_m2": -23.7, "asymmetry": 0.13, "Vzz_axis": "along c", "isotope": "75As", "quadrupole_coupling_size_MHz": 178, "highest_NQR_line_MHz": 89.2}}}, "ground_state": {"method": "r²SCAN", "program": "dft", "energy_above_hull_meV_per_atom": 0, "magnetic_order": "antiferromagnetic", "kind_of_order_is_decided_in_this_method": false}, "notes_on_the_results": {"notes": ["In 10²¹ V/m², Vzz comes out as +4.11 (asymmetry 0.00) at Pa and +2.49 (asymmetry 0.00) at U. That isn't given as a value, since the f shell may be partly filled, and this calculation can't be relied on for which of its orbitals are filled.", "By Löwdin's projections, As1's p orbital along the axis of Vzz holds 1.16 electrons, and the two across it 1.20 each on average; As2's p orbital along the axis of Vzz holds 1.15 electrons, and the two across it 1.18 each on average; As3's p orbital along the axis of Vzz holds 1.28 electrons, and the two across it 1.01 each on average. These counts move charge from anions to cations, so they compare only between sites with like neighbours, and to about 0.03 electron. In our tests such counts followed large changes of a gradient, but not always those of about 10%.", "The remaining notes are on the crystal's structure and ground state.", "The ground state's moments on uranium are the spins alone, without the orbital moments that spin–orbit coupling brings. The real moments on uranium, and their order, may be quite different, and in many such metals they vanish.", "The magnetic order is undecided, since the lowest states are too close to rank with confidence."]}, "run_times": {"this_property": ["r²SCAN single point with electric field gradients, 2 runs (12 atoms, spin-polarised): 1.9 min (324 k-points) and 3.2 min (726 k-points) on 16 vCPUs (Intel Xeon).", "r²SCAN single point (12 atoms, 324 k-points, spin-polarised): 47 s on 16 vCPUs (AMD EPYC).", "Together these used 94 vCPU-minutes."]}}